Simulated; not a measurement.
{"formula": "Sc3Ni8Sb", "space_group": "R3m", "property": "magnetic ground state among collinear orders", "method": {"name": "r²SCAN", "program": "dft", "known_error": "On metals of V to Ni other than oxides and halides in our tests, it told rightly whether a magnet has a net moment or is an antiferromagnet in 82 of 96, made strong magnets' net moments 14% too large on average, and gave moments to 13 of 22 that have no magnetic order. Its competing phases and elements may have used any of our builds. Put on one zero, their energies agreed within 0.13 meV per atom in nine of ten, but about one magnetic run in fifty ended in another state."}, "notes": ["The moments are spins alone, and a site's is that within a sphere whose radius is about 0.4 of its atom's shortest bond.", "A label such as Sc2 counts that element's sites, in the structure's order.", "The values with spin–orbit coupling rest on a further run, with no atom moved and the spins started along c. All the others leave it out.", "Plain r²SCAN's moments in the antiferromagnetic metals that we tested were about right where the measured ones are large, but 1 to 2 μB too high where those are about 2 μB or less. Plain r²SCAN also gives moments, small or large, to many metals that have no magnetic order."], "caution": "Some of these results are doubtful; see the notes after them.", "structure": {"cell": {"a": 4.844, "c": 23.766}, "sites": [["Sc", "3a", 0, 0, 0], ["Sc", "3a", 0, 0, 0.1261], ["Sc", "3a", 0, 0, 0.5036], ["Ni", "3a", 0, 0, 0.3134], ["Ni", "3a", 0, 0, 0.813], ["Ni", "9b", 0.1661, 0.8339, 0.3982], ["Ni", "9b", 0.1671, 0.8329, 0.8952], ["Sb", "3a", 0, 0, 0.6283]], "relaxed_in": "r²SCAN", "starting_structure": "a calculated one from the Alexandria database"}, "values": {"magnetic_order": "antiferromagnetic", "kind_of_order_is_decided_in_this_method": false, "net_moment_μB_per_formula_unit": 0.0, "site_moments_μB": {"Sc2": [0.04, -0.04], "Sc3": [0.04, -0.04], "Ni1": [0.11, -0.11], "Ni2": [0.15, -0.15], "Ni3": [0.05, -0.05], "Ni4": [0.22, -0.22]}, "with_spin_orbit": {"sizes_of_spin_moments_μB": {"Ni": {"from": 0.04, "to": 0.21}}}, "without_it_on_the_same_k_points": {"sizes_of_spin_moments_μB": {"Ni": {"from": 0.04, "to": 0.21}}}, "list_of_orders": [{"order": "the ground state's order (spins opposed in none of the Ni2–Ni4 pairs at 6.40 Å and all at 6.44 Å)", "energy_meV_per_magnetic_atom": -1.0}, {"order": "no moments", "energy_meV_per_magnetic_atom": 0}, {"order": "parallel spins", "energy_meV_per_magnetic_atom": 0.8}]}, "ground_state": {"method": "r²SCAN", "program": "dft", "energy_above_hull_meV_per_atom": 94}, "notes_on_the_results": {"notes": ["By their coarse meshes of k-points, the list's energies can be several meV off.", "The magnetic order is undecided, since the lowest states are too close to rank with confidence. One of them has a net moment of 0.9 μB per formula unit, and the values are for another. Spins are parallel out to 6.41 Å, and opposed in all of the Ni2–Ni4 pairs at 6.44 Å and in none at 7.26 Å. The spins form (001) layers 1.9 to 6.0 Å apart, two up and two down. Only some starts reach its moments, and DFT often gives such a metal moments that the real one lacks, so this one's may not be real.", "This is the lowest state found from 12 collinear starts. The list's distances and energies, per magnetic atom, are from rougher runs with fewer k-points, on the structure relaxed from parallel spins. With the full k-points, and relaxed only where that promised a gain, this state lies 2.0 meV per magnetic atom below parallel spins. Relaxing this order promised next to no gain, so its structure is the one to which the parallel start relaxed. The atoms that count as magnetic here are half of the Ni."]}}